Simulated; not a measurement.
{"formula": "FrNp2O7", "space_group": "P2/m", "property": "relaxed structure and formation energy", "method": {"name": "r²SCAN", "program": "dft", "known_error": "On compounds of Pa to Cm in our tests, with or without rVV10, it missed over 50 measured formation enthalpies by 0.07 to 0.08 eV per atom and 147 volumes by 2.2% on average."}, "notes": ["DFT took every step of the relaxation. No distortion of lower symmetry was looked for, except any that an order of spins or orbitals brings, so the crystal may be unstable against one.", "The values with spin–orbit coupling rest on a further run, with no atom moved and the spins started along c. All the others leave it out. With Pa to Cm we haven't tested the coupling's effect on the formation energy against measurement, and it can differ much between functionals and between programs.", "The hull is built from a list of measured and predicted phases of these elements, in the same method. Most of those were relaxed by a learned potential and then loosely by DFT, which in a few left the potential's cell as it was.", "A label such as O1 counts that element's sites, in the structure's order.", "The formation energy is relative to bcc Fr (a calculated form, as the solid has never been made), α-Np and O₂ molecules.", "Our list of phases has no other structure of this formula, so none was compared.", "Nearly all the compounds of Fr from which the hull is built are copies of like elements' compounds, so a missing competing phase is likelier than usual.", "A partly filled 5f shell has several states in r²SCAN, and a calculation can end in one that is up to 0.1 eV per atom above the lowest, with another gap and another ranking of the magnetic orders.", "The moments on neptunium are the spins alone, without the orbital moment, which opposes the spin and is usually as large or larger. The real moments on neptunium, and their order, may be quite different, or they may vanish.", "Francium and neptunium have no stable isotopes, so this crystal is radioactive.", "Its gap is called direct or indirect in the zone of the magnetic cell, which is twice as large as the crystal's primitive cell and folds its bands. r²SCAN puts the filled 5f levels of neptunium too high and the empty ones too low, so the real gap may be much wider than r²SCAN's, as it was by 1.5 to 2 eV in our tests of three dioxides.", "r²SCAN can choose the wrong magnetic order, or give one to a crystal that really has none."], "structure": {"cell": {"a": 6.699, "b": 4.178, "c": 7.033, "beta": 106.75}, "sites": [["Fr", "1a", 0, 0, 0], ["Np", "2n", 0.3846, 0.5, 0.6897], ["O", "1e", 0.5, 0.5, 0], ["O", "2m", 0.3843, 0, 0.6901], ["O", "2n", 0.1224, 0.5, 0.7084], ["O", "2n", 0.3444, 0.5, 0.3391]], "relaxed_in": "r²SCAN", "before_relaxation": {"source": "a guess, made by putting other elements into another crystal's structure, with its cell estimated from like compounds, by learned potentials and a fit to DFT's volumes", "space_group": "P2/m", "cell": {"a": 6.96, "b": 4.187, "c": 7.039, "beta": 104.24}, "sites": [["Fr", "1a", 0, 0, 0], ["Np", "2n", 0.3894, 0.5, 0.6942], ["O", "1e", 0.5, 0.5, 0], ["O", "2m", 0.3899, 0, 0.6949], ["O", "2n", 0.1338, 0.5, 0.7225], ["O", "2n", 0.3485, 0.5, 0.3501]]}}, "values": {"formation_energy_eV_per_atom": -2.685, "energy_above_hull_meV_per_atom": 58, "band_gap_eV": 0.11, "gap_is_direct": true, "least_direct_gap_eV": 0.11, "density_g_per_cm3": 7.13, "volume_Å3_per_atom": 18.85, "magnetic_order": "antiferromagnetic", "kind_of_order_is_decided_in_this_method": true, "net_moment_μB_per_formula_unit": 0.0, "formation_energy_with_spin_orbit_eV_per_atom": -2.736, "band_gap_with_spin_orbit_eV": 0.09, "dimensions_of_bonding": 3, "is_polar": false, "nearest_neighbours_Å": {"Np–O": 1.8, "Fr–O": 3.2}, "neighbours": {"Fr": "8 O (4 at 3.20 and 4 at 3.49 Å) [2 more O at 3.82 Å]", "Np": "6 O (5 at 1.80 to 2.09 and 1 at 2.40 Å) [NpO₆ octahedron, uneven bonds, angles 74 to 105°]", "O1": "2 Np at 2.09 Å (180° apart)", "O2": "2 Np at 2.09 Å (180° apart)", "O3": "1 Np at 1.80 Å and 2 Fr at 3.20 Å", "O4": "2 Np at 1.88 and 2.40 Å (106° apart) and 2 Fr at 3.49 Å"}, "shortest_distances_of_other_pairs_Å": {"Np–Np": 3.45}, "lowest_mixture_of_other_formulas": [{"formula": "FrNpO4", "space_group": "P4/mmm", "share_of_atoms": 0.6, "formation_energy_eV_per_atom": -2.59, "structure_is_by_analogy": true}, {"formula": "NpO3", "space_group": "I4/mcm", "share_of_atoms": 0.4, "formation_energy_eV_per_atom": -2.971, "structure_is_by_analogy": true}], "energy_above_that_mixture_meV_per_atom": 58}, "notes_on_the_results": {"notes": ["Through its 6 O, Np shares an edge with 1 Np, and corners with 3 Np (Np–O–Np 180°). That count leaves out Fr.", "The relaxed crystal is itself among the listed phases, one built by analogy with a form of CsNp₂O₇.", "Spin–orbit coupling changes the gap by at most a third, and on average narrows the direct gaps by under a third of the least one, so the bands are taken not to be inverted by it."]}, "run_times": {"relaxation_and_ground_state": ["r²SCAN single point, 8 runs (10 atoms): from 38 s (144 k-points, light settings) to 2.8 min (144 k-points, spin-polarised, light settings) on 4 vCPUs (Intel Xeon), summing to 10 min.", "r²SCAN single point, 36 runs (spin-polarised): from 16 s (20 atoms, 75 k-points, light settings) to 4.2 min (40 atoms, 40 k-points, light settings) on 16 vCPUs (Intel Xeon), summing to 37 min.", "r²SCAN relaxation (10 atoms, 210 k-points, spin-polarised, 10 steps): 3.1 min on 16 vCPUs (Intel Xeon).", "r²SCAN single point with band energies, 3 runs (20 atoms, spin-polarised): from 23 s (36 k-points, bands at 11 k-points) to 3.0 min (240 k-points, bands at 117 k-points) on 16 vCPUs (Intel Xeon), summing to 4.4 min.", "r²SCAN+SOC single point with band energies, 2 runs (20 atoms, 36 k-points): 6.5 min (bands at 11 k-points) and 22 min (with a search for the band edges over many further k-points) on 16 vCPUs (Intel Xeon).", "Together these used 20 vCPU-hours."]}}